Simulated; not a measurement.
{"material": "perovskite SrZrO₃ with 1 W for Zr and 1 Sr vacancy in 8 formula units, in the lowest arrangement found, stress-free", "wanted": "its permittivity, soft modes and gap, as a capacitor's dielectric", "series": ["perovskite SrMO₃ with 1 W for M and 1 Sr vacancy in 8 formula units, in the lowest arrangement found, stress-free: M changes", "perovskite AZrO₃ with 1 W for Zr and 1 A vacancy in 8 formula units, in the lowest arrangement found, stress-free: A changes"], "method": "Plane-wave PAW DFT in VASP 6.6.1 (a patched build, r10 and r13), at 0 K and without spin, in a neutral periodic cell, Sr₇Zr₇WO₂₄. It has a cutoff of 600 eV, mostly the GW potentials, a correction for Pulay stress, and 8 k-points, moved a quarter of a step off Γ. The learned potential PET-MAD searched for distortions from 34 shaken starts, and PBEsol relaxed its lowest 3 minima and went on from the lowest. Each functional relaxed the atoms and the lattice itself, and went on downhill wherever a vibration at Γ was unstable, alone or with a strain, whose stiffness was taken from the learned potential. So only distortions with this cell's period were tried. Force constants are by central differences: along all 114 directions in PBEsol, and along the soft and polar ones (19 in r²SCAN+rVV10 and 28 in the LDA) in the others, with PBEsol's between the rest. Optical permittivities and Born charges are by perturbation theory, which VASP doesn't have for meta-GGAs. So each permittivity that is labelled r²SCAN+rVV10 has that functional's structure and forces, but PBEsol's optical part and Born charges on that structure. For fields of 1 MV/cm, the atoms are relaxed at fixed strain under the field's forces on their zero-field Born charges, with the symmetry that the field leaves. Gaps are on a finer mesh through Γ. A hybrid's is for the r²SCAN+rVV10 structure, as PBEsol's gap there plus the hybrid's change from it on a coarse mesh. The dielectric-dependent hybrid is PBE0 with its share of exact exchange set to 1 over PBEsol's mean optical permittivity there. In PBEsol and the LDA the force constants and the relaxations in a field have a real-space grid twice as fine as the structure's, since the force on Zr is sensitive to it.", "definitions": "Permittivities are relative and at fixed strain, for one domain with classical ions at 0 K, and have no part from moving walls, hopping defects or carriers. a, b and c are the conventional axes of the ideal perovskite structure, as this cell deforms them. Where it shears them, values along a, b and c are along the three perpendicular directions that lie nearest to them. A mean is a third of the trace. A numerical range is for every force constant being 0.1 eV/Å² stiffer or softer, and a permittivity is given as over a value where a direction that carries a dipole is too flat to resolve. The permittivity between two fields is the change in electric displacement over the change in field, each applied to the relaxed cell. An axis's soft mode is the lowest transverse vibration that gives at least a tenth of the ions' permittivity along it, or else the one that gives most. Where several give about a tenth, a slight change in the forces can change which that is. A negative frequency is an imaginary one. A polar distortion is one that allows a polarisation which the ions on their ideal sites wouldn't, and may be only a dopant's off-centring. Shifts are from the nearest ideal sites, less the anions' mean shift. Their polarisation has no part from the electrons, and includes that of the atoms that move around a dopant or vacancy, which isn't ferroelectricity. Space groups hold within 0.012 Å, and coordinations are Hoppe's effective ones. A cell's framework is the bonds of the cations on Zr's sites, up to 1.3 times each one's mean length. The cell counts as its phase while it keeps most of the ideal framework's bonds, gains few others, and keeps roughly its shape, so it may be tilted, distorted, or rebuilt around a dopant.", "known_errors": ["Against measurements, where the first method is judged by marks that were set beforehand. In these checks alone, a cell with any polar distortion counts as having a 1/ε of 0, since none of the measured crystals is ferroelectric.", "1/ε of zirconates, hafnates, scandates and like perovskites at room temperature, in r²SCAN+rVV10, PBEsol and the LDA: 22 values are off by a mean 10%, 13% and 11%, or with signs −2.5%, −8% and −2.3% (mark 20%). That passes.", "1/ε between undoped oxides or their axes, in r²SCAN+rVV10, PBEsol and the LDA: 20 changes are off by 23%, 24% and 26% of their mean size (mark 50%); the sign is right in 20, 20 and 20 of 20 (mark 80%). That passes. Scored again afterwards, with each polar cell's own permittivity: 20 changes are off by 24%, 26% and 26% of their mean size; the sign is right in 20, 19 and 20 of 20.", "1/ε with doping or alloying, in rutile, perovskites and MgO, where Al in rutile has only a sign, in r²SCAN+rVV10, PBEsol and the LDA: 7 changes are off by 132%, 122% and 136% of their mean size (mark 50%); the sign is right in 8, 5 and 7 of 10 (mark 80%). That misses. Scored again afterwards, with each polar cell's own permittivity: 7 changes are off by 62%, 72% and 63% of their mean size; the sign is right in 8, 6 and 7 of 10.", "The permittivity in a field has no check against measurements for such oxides.", "Undoped oxides' soft modes at room temperature, in r²SCAN+rVV10, PBEsol and the LDA: 11 values are off by a mean 17%, 27% and 15%, or with signs −14%, −27% and −9% (mark 15%). That misses.", "Undoped oxides' lattice constants at room temperature, in r²SCAN+rVV10, PBEsol and the LDA: 12 values are off by a mean 0.2%, 0.3% and 1.2%, or with signs −0.2%, −0.3% and −1.2% (mark 0.5%). That passes.", "Undoped oxides' optical permittivity, which for the first method is PBEsol's on its structure, in r²SCAN+rVV10, PBEsol and the LDA: 7 values are off by a mean 15%, 16% and 15%, or with signs 15%, 16% and 15% (mark 10%). That misses.", "Undoped oxides' gaps, mostly optical ones, in HSE06, the dielectric-dependent hybrid, r²SCAN+rVV10, PBEsol and the LDA: 18 values are off by a mean 8%, 6%, 29%, 42% and 40%, or with signs −2.6%, 3.0%, −29%, −42% and −40% (mark 10%); 11 changes are off by 38%, 20%, 38%, 48% and 43% of their mean size (mark 50%); the sign is right in 10, 11, 10, 9 and 10 of 11 (mark 80%). That passes.", "A ferroelectric cell's permittivity is that of one frozen domain. So a dopant or strain that makes it more polar can lower it here, and yet raise it at room temperature, by bringing the Curie point nearer. No such permittivity has a check against measurements.", "A finer k-mesh moved a soft mode's force constant by up to 0.1 eV/Å² in rutile, anatase and SrTiO₃, which is about 3% of a permittivity of 100, and 30% of one of 1,000. Equivalent axes can differ by as much. Four cases were repeated whole on finer meshes, which moved their gaps by under 1%.", "In the first 63 repeats in Quantum ESPRESSO, with other potentials, PBEsol's 1/ε differed by a median 3%. Soft crystals differed more: KTaO₃'s permittivity was about 330 here and 2,500 there, and BaO's 109 and 75.", "A doped cell is one arrangement, and not an average over them. So the arrangement, and the cell's shape, can decide the sign of a change, and of a trend with the share.", "The learned potential slightly favours polar forms. Of the first 135 cells that were searched again from another seed, two ended lower, by 1 and 4 meV per formula unit. "], "doubts": ["Some of these results are doubtful; see the notes after them."], "static_permittivity_along_a_b_c": {"r²SCAN+rVV10": [35.7, 43.5, 49.9], "LDA": [32.0, 39.0, 44.9]}, "mean_static_permittivity": {"r²SCAN+rVV10": 43.0, "LDA": 38.7}, "principal_static_permittivities": {"r²SCAN+rVV10": [34.2, 44.9, 49.9], "LDA": [30.8, 40.1, 45.0]}, "optical_permittivity_along_a_b_c": {"LDA": [4.85, 4.76, 4.78]}, "its_share_of_the_ions'_permittivity": {"r²SCAN+rVV10": [0.1, 0.09, 0.15], "LDA": [0.16, 0.13, 0.12]}, "gap_eV": {"r²SCAN+rVV10": 2.88, "LDA": 2.49, "HSE06": 3.89, "dielectric-dependent hybrid": 4.3}, "dielectric-dependent_hybrid's_share_of_exact_exchange": 0.209, "space_group": {"r²SCAN+rVV10": "P1, with a polar distortion", "PBEsol": "P1, with a polar distortion", "LDA": "P1, with a polar distortion"}, "a_b_c_A": {"r²SCAN+rVV10": [4.091, 4.071, 4.067], "LDA": [4.05, 4.028, 4.022]}, "angles_deg": {"r²SCAN+rVV10": [89.8, 89.7, 90.1], "LDA": [89.8, 89.7, 90.3]}, "volume_per_formula_unit_A3": {"r²SCAN+rVV10": 67.72, "LDA": 65.61}, "mean_polar_shift_of_Zr_along_a_b_c_A": {"r²SCAN+rVV10": [-0.039, -0.013, -0.016], "LDA": [-0.041, -0.011, -0.015]}, "polarisation_of_the_ions'_shifts_by_formal_charges_uC_per_cm2": {"r²SCAN+rVV10": 6.9, "LDA": 7.3}, "mean_angle_at_the_anions_that_join_octahedra_deg": {"r²SCAN+rVV10": 158.8, "LDA": 157.4}, "what_explains_them_in_r²SCAN+rVV10": {"by_element": {"Sr": {"mean_bond_A": 2.689, "shortest_bond_A": 2.464, "coordination": 8.5, "largest_shift_A": 0.21}, "Zr": {"mean_bond_A": 2.088, "shortest_bond_A": 2.041, "coordination": 5.9, "largest_shift_A": 0.12}, "W": {"mean_bond_A": 1.93, "shortest_bond_A": 1.905, "coordination": 6.0, "largest_shift_A": 0.05}, "O": {"largest_shift_A": 0.51}}, "framework's_bonds": {"ideal": 48, "lost": 0, "new": 0}, "valence_edge": {"over_the_mean_potential_at_the_oxygen_cores_eV": 121.89, "elements'_shares": {"O": 0.96}}, "conduction_edge": {"over_the_mean_potential_at_the_oxygen_cores_eV": 124.77, "elements'_shares": {"W": 0.59, "Zr": 0.21, "O": 0.18}}}, "changes": {"from": "perovskite SrZrO₃, stress-free", "1000 over the mean static permittivity": {"r²SCAN+rVV10": -5.8, "LDA": -4.6, "methods_agree_on_the_sign": "yes"}, "the permittivity between fields of ±1 MV/cm along the most polarisable axis": {"r²SCAN+rVV10": 13.6, "LDA": 9.6, "methods_agree_on_the_sign": "yes"}, "the gap, in eV": {"r²SCAN+rVV10": -1.42, "LDA": -1.31, "HSE06": -1.46, "dielectric-dependent hybrid": -1.47, "methods_agree_on_the_sign": "yes"}}, "r²SCAN+rVV10_structure": {"cell_A": [[8.181, -0.01, 0.02], [-0.01, 8.142, 0.016], [0.02, 0.016, 8.133]], "fractional_positions": {"Sr": "0.9973 0.9976 0.9971; 0.0142 0.9781 0.5013; 0.9816 0.5111 0.9929; 0.4790 0.0103 0.9970; 0.5055 0.9959 0.5043; 0.4843 0.5155 0.9972; 0.5057 0.4860 0.5021", "Zr": "0.2383 0.2549 0.2515; 0.2458 0.2528 0.7483; 0.2482 0.7455 0.2526; 0.2479 0.7449 0.7475; 0.7549 0.2517 0.7435; 0.7484 0.7449 0.2519; 0.7482 0.7488 0.7460", "W": "0.7478 0.2471 0.2496", "O": "0.2893 0.2786 0.0035; 0.9841 0.2680 0.2146; 0.2307 0.0037 0.2091; 0.2358 0.2017 0.4987; 0.9994 0.2702 0.8010; 0.2258 0.0000 0.7913; 0.2188 0.7033 0.0017; 0.9967 0.7505 0.2745; 0.2999 0.4975 0.2773; 0.2797 0.7952 0.4997; 0.9989 0.7354 0.7294; 0.3021 0.4985 0.7264; 0.7264 0.2141 0.0153; 0.5170 0.2266 0.2747; 0.7733 0.0155 0.2820; 0.7653 0.2787 0.4816; 0.5060 0.2172 0.7244; 0.7828 0.0032 0.7106; 0.7834 0.7736 0.0015; 0.5014 0.7823 0.2098; 0.7256 0.4848 0.2157; 0.6928 0.7321 0.4975; 0.4998 0.7862 0.7893; 0.7181 0.4978 0.7877"}}, "notes_on_the_results": {"doubts": ["In r²SCAN+rVV10, PBEsol and the LDA the cell is polar, so its permittivity may be a frozen ferroelectric's, and far from that at room temperature."]}, "run_times": ["a search with the learned potential PET-MAD (39 atoms): 182 s on 16 vCPUs (AMD EPYC).", "PBEsol relaxation in VASP, 4 runs (39 atoms): 194 to 714 s each on 32 vCPUs (AMD EPYC, Intel Xeon).", "PBEsol forces on displaced atoms in VASP, 26 runs (39 atoms): 1,180 to 3,303 s each on 32 vCPUs (AMD EPYC, Intel Xeon).", "r²SCAN+rVV10 relaxation in VASP (39 atoms): 1,511 s on 32 vCPUs (AMD EPYC).", "PBEsol permittivity and Born charges by perturbation theory in VASP, 2 runs (39 atoms): 1,946 to 2,091 s each on 32 vCPUs (AMD EPYC).", "r²SCAN+rVV10 forces on displaced atoms in VASP, 7 runs (39 atoms): 658 to 1,582 s each on 32 vCPUs (AMD EPYC).", "LDA relaxation in VASP (39 atoms): 319 s on 32 vCPUs (Intel Xeon).", "LDA forces on displaced atoms in VASP, 12 runs (39 atoms): 230 to 3,032 s each on 32 vCPUs (AMD EPYC, Intel Xeon).", "r²SCAN+rVV10 relaxation under constant forces in VASP, 2 runs (39 atoms): 1,127 to 1,372 s each on 32 vCPUs (AMD EPYC, Intel Xeon).", "r²SCAN+rVV10 levels on a fine mesh in VASP (39 atoms): 837 s on 32 vCPUs (AMD EPYC).", "PBEsol relaxation under constant forces in VASP, 2 runs (39 atoms): 438 to 670 s each on 32 vCPUs (AMD EPYC, Intel Xeon).", "PBEsol levels on a fine mesh in VASP, 2 runs (39 atoms): 653 to 798 s each on 32 vCPUs (AMD EPYC).", "LDA permittivity and Born charges by perturbation theory in VASP (39 atoms): 1,995 s on 32 vCPUs (AMD EPYC).", "LDA relaxation under constant forces in VASP, 2 runs (39 atoms): 451 to 715 s each on 32 vCPUs (Intel Xeon).", "LDA levels on a fine mesh in VASP (39 atoms): 718 s on 32 vCPUs (Intel Xeon).", "HSE06 single point in VASP (39 atoms): 1,073 s on 32 vCPUs (AMD EPYC).", "dielectric-dependent hybrid single point in VASP (39 atoms): 793 s on 32 vCPUs (AMD EPYC)."]}